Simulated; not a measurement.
{"formula": "NaTlBeCl4", "space_group": "P2_1/m", "property": "relaxed structure and formation energy", "method": {"name": "r²SCAN+rVV10", "program": "our DFT code"}, "notes": ["A learned potential took the relaxation's first steps, and DFT finished it. No distortion of lower symmetry was looked for, except any that an order of spins or orbitals brings, so the crystal may be unstable against one.", "The values with spin–orbit coupling rest on a further run, with no atom moved. All the others leave it out. In our tests on six compounds, our DFT code and VASP differed by 0.01 eV per atom on average in the coupling's effect on the formation energy.", "The hull is built from a list of measured and predicted phases of these elements, in the same method. Most of those were relaxed by a learned potential and then loosely by DFT, which in a few left the potential's cell as it was.", "Without spin–orbit coupling, which lowers free atoms of Tl, Pb, Bi and Po, the cohesive energy is too high.", "A label such as Cl1 counts that element's sites, in the structure's order.", "The formation energy is relative to bcc Na, hcp Tl, hcp Be and Cl₂ molecules.", "Our list of phases has no other structure of this formula, so none was compared.", "Without spin–orbit coupling, the gap in r²SCAN+rVV10 of a halide of Tl or Pb is typically about 10% too narrow.", "With spin–orbit coupling a gap in r²SCAN+rVV10 is usually too narrow, so it needn't be nearer the real one than the gap without."], "structure": {"cell": {"a": 6.234, "b": 6.651, "c": 8.513, "beta": 109.52}, "sites": [["Na", "2e", 0.2226, 0.25, 0.0484], ["Tl", "2e", 0.2766, 0.25, 0.5754], ["Be", "2e", 0.7968, 0.25, 0.187], ["Cl", "2e", 0.5958, 0.25, 0.9466], ["Cl", "2e", 0.6131, 0.25, 0.3438], ["Cl", "4f", -0.0047, 0.5062, 0.7693]], "relaxed_in": "r²SCAN+rVV10", "before_relaxation": {"source": "a calculated one from the Alexandria database", "space_group": "P2_1/m", "cell": {"a": 6.546, "b": 6.861, "c": 8.546, "beta": 108.21}, "sites": [["Na", "2e", 0.2285, 0.25, 0.0511], ["Tl", "2e", 0.2713, 0.25, 0.5755], ["Be", "2e", 0.7834, 0.25, 0.1825], ["Cl", "2e", 0.5942, 0.25, 0.9454], ["Cl", "2e", 0.6031, 0.25, 0.3387], ["Cl", "4f", 0.017, 0.5132, 0.774]]}}, "values": {"formation_energy_eV_per_atom": -1.717, "energy_above_hull_meV_per_atom": 7, "cohesive_energy_eV_per_atom": 3.52, "band_gap_eV": 4.77, "gap_is_direct": false, "least_direct_gap_eV": 5.13, "density_g_per_cm3": 3.78, "volume_Å3_per_atom": 23.76, "magnetic_order": "none", "formation_energy_with_spin_orbit_eV_per_atom": -1.69, "band_gap_with_spin_orbit_eV": 4.43, "least_direct_gap_with_spin_orbit_eV": 4.61, "dimensions_of_bonding": 3, "is_polar": false, "nearest_neighbours_Å": {"Be–Cl": 2.01, "Na–Cl": 2.74, "Tl–Cl": 3.12}, "neighbours": {"Na": "8 Cl (6 at 2.74 to 2.88 and 2 at 3.51 Å) and 2 Be at 3.25 and 3.37 Å [1 more Cl at 3.71 Å]", "Tl": "8 Cl at 3.12 to 3.42 Å [1 more Cl at 3.94 Å]", "Be": "4 Cl (1 at 2.01 and 3 at 2.03 Å) [BeCl₄ tetrahedron]", "Cl1": "1 Be at 2.01 Å, 3 Na (1 at 2.74 and 2 at 3.51 Å) and 1 Tl at 3.12 Å", "Cl2": "1 Be at 2.03 Å, 1 Na at 2.86 Å and 3 Tl (1 at 3.32 and 2 at 3.42 Å)", "Cl3": "1 Be at 2.03 Å, 2 Na at 2.88 Å and 2 Tl at 3.26 and 3.28 Å"}, "shortest_distances_of_other_pairs_Å": {"Tl–Be": 3.64}, "lowest_mixture_of_other_formulas": [{"formula": "Na2BeCl4", "space_group": "Pnma", "share_of_atoms": 0.5, "formation_energy_eV_per_atom": -1.972, "structure_is_from": "the Materials Project"}, {"formula": "Tl2BeCl4", "space_group": "P2_1/m", "share_of_atoms": 0.5, "formation_energy_eV_per_atom": -1.476, "structure_is_from": "Alexandria"}], "energy_above_that_mixture_meV_per_atom": 7}, "notes_on_the_results": {"notes": ["Through its 8 Cl, Na shares faces with 2 Tl, edges with 4 Na, 2 Tl and 4 Be, and corners with 2 Na and 4 Tl. Through its 8 Cl, Tl shares faces with 2 Na, edges with 2 Na, 4 Tl and 3 Be, and corners with 4 Na, 2 Tl and 2 Be. Through its 4 Cl, Be shares edges with 4 Na and 3 Tl, and corners with 2 Tl.", "No moments survive from a start with parallel spins.", "The band gap is indirect, from a point near k = (0, 0.33, 0.5) to Γ. The least direct gap lies at Γ. Here k is in the reciprocal axes of the conventional cell."], "on_the_method": {"known_error": "On compounds with a large volume per atom in our tests, it missed measured formation enthalpies by 0.06 eV per atom and volumes by 1.7% on average. Its competing phases and elements may have used any of our builds. Put on one zero, their energies agreed within 0.13 meV per atom in nine of ten, but about one magnetic run in fifty ended in another state."}}, "run_times": {"relaxation_and_ground_state": ["The learned potential PET-MAD, first guess at the structure, which DFT may not use (14 atoms): 13 s on 4 vCPUs (AMD EPYC).", "Our DFT code, r²SCAN+rVV10 single point, 2 runs (14 atoms, 24 k-points): 8 s and 23 s (spin-polarised) on 4 vCPUs (Intel Xeon).", "Our DFT code, r²SCAN+rVV10 relaxation, 2 runs (14 atoms): 8 s (120 k-points, 2 steps) and 26 s (24 k-points, 7 steps) on 16 vCPUs (AMD EPYC).", "Our DFT code, r²SCAN+rVV10 single point with band energies, 3 runs (14 atoms, 30 k-points): from 6 s (bands at 24 k-points) to 22 s (bands at 76 k-points) on 16 vCPUs, summing to 39 s.", "Our DFT code, r²SCAN+rVV10+SOC single point with band energies, 2 runs (14 atoms, 24 k-points): 7 s (with a search for the band edges over many further k-points) and 8 s (bands at 14 k-points) on 16 vCPUs (AMD EPYC).", "Together these used 26 vCPU-minutes."]}}